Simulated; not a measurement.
{"material": "amorphous Al₄₄Nb₂₉Hf₂₇ oxide", "nominal_atomic_percent": {"Al": 15.04, "Hf": 9.23, "Nb": 9.91, "O": 65.81}, "how_its_cells_were_made": "The learned potential PET-MAD-S 1.6 cooled 6 melts of about 100 atoms (starting temperature 4100 to 4400 K) at 90 to 96 K/ps, with its pressure corrected to DFT's, to 45% of their starting temperature, and then to 300 K in a few ps. VASP, in r²SCAN+rVV10 without spin, then relaxed each glass's atoms and volume at 0 K. Springs kept the hot anions from pairing. So fast a quench leaves more disorder than a real glass has, and the composition may really crystallise or unmix.", "cell": "Number 4 of 6. One cell's values scatter about the glass's.", "atoms_in_the_cell": {"Al": 15, "Hf": 9, "Nb": 11, "O": 68}, "structure": {"method": "A learned potential's quench, last relaxed in r²SCAN+rVV10 by our DFT code.", "cubic_cell_side_angstrom": 10.684, "positions_angstrom": {"Al": [[2.43, 9.36, 7.96], [5.27, 6.95, 0.32], [10.28, 0.24, 6.67], [7.59, 1.21, 7.64], [3.24, 7.24, 6.02], [6.26, 2.94, 2.99], [6.38, 4.76, 9.4], [3.13, 6.86, 9.25], [9.39, 7.92, 6.37], [1.31, 9.59, 4.96], [0.88, 8.42, 10.63], [10.47, 6.97, 3.75], [8.34, 1.27, 4.53], [3.25, 4.6, 4.55], [9.73, 3.37, 7.87]], "Hf": [[0.77, 5.71, 6.99], [9.18, 6.65, 9.46], [2.67, 7.26, 2.81], [9.08, 9.64, 1.98], [6.32, 3.74, 6.37], [3.74, 4.52, 1.09], [1.91, 2.11, 6.34], [3.53, 1.57, 3.44], [6.37, 8.05, 7.97]], "Nb": [[7.71, 6.21, 2.29], [3.4, 3.41, 8.86], [0.13, 5.11, 1.19], [0.47, 1.1, 9.4], [5.89, 8.07, 4.83], [9.07, 4.11, 4.74], [1.7, 10.57, 1.86], [8.44, 2.43, 0.33], [8.26, 10.09, 9.72], [6.04, 0.03, 2.21], [4.73, 0.34, 6.72]], "O": [[1.81, 2.29, 9.54], [7.74, 4.98, 5.74], [3.33, 5.32, 2.95], [6.05, 1.68, 6.86], [6.94, 10.08, 8.14], [9.77, 8.72, 0.06], [0.06, 1.93, 7.39], [1.69, 4.24, 0.96], [10.2, 7.43, 7.89], [0.46, 6.54, 10.54], [1.4, 0.07, 7.92], [8.07, 2.97, 7.44], [3.67, 6.82, 1.01], [2.14, 8.34, 9.38], [5.02, 7.33, 6.53], [5.84, 9.13, 3.21], [3.49, 0.85, 5.43], [9.84, 2.54, 9.52], [9.46, 5.32, 3.28], [2.53, 6.66, 7.6], [2.27, 5.86, 5.31], [4.34, 0.16, 1.62], [9.62, 2.43, 4.12], [10.38, 4.07, 6.11], [5.5, 5.22, 0.16], [2.16, 1.67, 1.95], [9.63, 10.51, 8.44], [4.09, 2.92, 10.47], [6.95, 6.83, 3.99], [9.16, 7.82, 2.83], [10.18, 6.59, 5.47], [1.97, 3.96, 7.39], [1.17, 10.41, 10.62], [6.95, 4.56, 2.54], [0.88, 0.62, 5.38], [1.14, 8.13, 3.98], [2.42, 8.86, 6.24], [0.89, 6.17, 2.57], [7.27, 2.8, 4.56], [7.77, 8.21, 9.46], [7.58, 3.77, 10.16], [9.41, 0.58, 0.36], [7.54, 1.24, 9.49], [3.09, 5.16, 9.68], [7.05, 1.92, 1.68], [4.54, 3.16, 2.49], [3.56, 1.92, 7.6], [10.32, 9.3, 5.87], [5.57, 1.25, 3.67], [1.82, 8.56, 1.44], [9.72, 3.47, 1.27], [0.04, 10.47, 2.64], [8.04, 0.02, 3.34], [4.86, 7.46, 9.36], [5.74, 9.82, 5.72], [7.29, 9.95, 0.85], [6.61, 7.35, 1.32], [2.46, 3.01, 4.57], [5.28, 4.08, 8.18], [8.86, 5.91, 0.7], [2.57, 10.24, 3.54], [7.61, 7.99, 6.34], [7.27, 6.06, 8.61], [8.58, 0.7, 6.18], [4.81, 4.25, 5.26], [4.02, 7.64, 4.34], [10.11, 4.99, 8.49], [4.15, 9.86, 8.05]]}}, "density": {"method": "The volume that VASP's r²SCAN+rVV10 gave after the learned potential's quench.", "known_error": "It was 4% from the measured density (root mean square) in 45 oxide glasses and dense films.", "g_per_cm3": 5.61}, "thermal_conductivity": {"method": "Calculated by the harmonic theory of Allen and Feldman, in r²SCAN+rVV10 without spin, by our plane-wave PAW DFT code. That relaxed the cell's atoms again at its volume, to 0.003 eV/Å, and found its force constants by perturbation theory, at 500 eV and Γ. They were interpolated to 4×4×4 wavevectors, with the long-ranged forces of the Born charges. A mode's diffusivity sums its couplings to the others by the heat flux, and we gave that sum's delta function a Gaussian's standard deviation of 1.3 meV, which is four spacings of the lower half of the modes. The modes have Bose–Einstein statistics, and the structure is frozen at every temperature. Anharmonicity, the long free paths of sound waves, any electrons' heat and a film's interfaces are left out.", "known_error": "It usually reads low, and it failed its check on films. For about 55 bulk oxide glasses at room temperature, it gave a median 0.8 of the measured value, and 0.65 to 1.1 for eight in ten. About a quarter of those were measured as diffusivities, which we multiplied by our own heat capacities. For 19 oxide and nitride films the median was 0.8 too, but that range was 0.5 to 1.6, and it predicted the changes between one laboratory's films no better than assuming none. In–Zn and In–Ga–Zn oxides read 0.45 to 0.75, and no oxide of Hf or Zr could be checked. Other temperatures are nearly unchecked, and the cold values can be much lower still, as Si₃N₄'s was at 100 K.", "cautions": ["Some of these results are doubtful; see the notes after them."], "at_300_k_w_per_m_k": 0.913, "along_x_y_and_z_at_300_k_w_per_m_k": [0.921, 0.933, 0.886], "by_temperature_w_per_m_k": {"100 K": 0.403, "150 K": 0.589, "200 K": 0.73, "250 K": 0.835, "300 K": 0.913, "400 K": 1.02, "500 K": 1.07, "600 K": 1.11}, "notes_on_the_results": {"cautions": ["In this cell, some interpolated modes away from Γ are imaginary, and are left out."]}}, "dielectric_response": {"method": "Perturbation theory in r²SCAN+rVV10 by our DFT code, on a shifted 2×2×2 mesh, with the ions' part from the harmonic modes at Γ. One soft mode can dominate that part in a cell.", "known_error": "These weren't themselves checked against measurements. In 356 oxide cells both constants were a median 2% above those of a method in VASP, whose static constant erred by about 25% against measured oxides. That one was 1.6 to 1.8 times too high for five of nine films with much La or Zr, and only 0.4 to 0.6 of the four highest measured constants, those of Nb₂O₅, SrTa₂O₆, LaLuO₃ and a bismuth borate.", "electronic_dielectric_constant": 4.08, "static_dielectric_constant": 18.0, "mean_born_charges_e": {"Al": 3.06, "Hf": 5.04, "Nb": 5.83, "O": -2.28}}, "run_times": ["r²SCAN+rVV10 relaxation, perturbation theory with a field and Allen–Feldman sums in our DFT code (103 atoms): 490 s on 16 vCPUs (AMD EPYC)."]}